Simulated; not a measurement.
{"formula": "LaCuSbO", "space_group": "P4/nmm", "property": "Bader charges", "method": {"name": "r²SCAN, with Bader's analysis of the density", "program": "our DFT code", "known_error": "In our tests on over 100 crystals, our DFT code's and VASP's mean charges of an element differed by 0.01 e in the median, and by about 0.3 e at most, in perchlorates, where our DFT code's match a calculation with all the electrons."}, "notes": ["A Bader charge is not an oxidation state: in a salt it's usually smaller, and in an alloy it also counts how the atoms share the space.", "Our own script averages the atoms' charges, and gives any maximum of the density on a bond between two like atoms of a non-metal or metalloid to those atoms.", "Electrons between the atoms, as in an electride, count as an atom's unless the density has a maximum there.", "The values leave out spin–orbit coupling."], "structure": {"origin_choice": 2, "cell": {"a": 4.084, "c": 9.853}, "sites": [["La", "2c", 0.25, 0.25, 0.3765], ["Cu", "2a", 0.75, 0.25, 0], ["Sb", "2c", 0.25, 0.25, 0.835], ["O", "2b", 0.75, 0.25, 0.5]], "relaxed_in": "r²SCAN", "starting_structure": "a calculated one, made by putting other elements into a structure from the Materials Project or the Crystallography Open Database and relaxing it with the learned potential PET-OMat"}, "values": {"mean_charges_e": {"La": 1.98, "Cu": 0.04, "Sb": -0.67, "O": -1.35}, "mean_basin_volumes_Å3": {"La": 20.4, "Cu": 15.5, "Sb": 32.8, "O": 13.5}}, "ground_state": {"method": "r²SCAN", "program": "our DFT code", "energy_above_hull_meV_per_atom": 17, "magnetic_order": "none"}, "run_times": {"this_property": ["Our DFT code, r²SCAN single point with Bader charges (8 atoms, 576 k-points): 24 s on 4 vCPUs (AMD EPYC)."]}}